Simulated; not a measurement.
{"formula": "EuZnSbF", "space_group": "P4/nmm", "property": "magnetic ordering temperature, exchange couplings and magnons", "method": {"name": "r²SCAN+U (U = 5.4 eV on Eu) linear response, with a classical Monte Carlo", "program": "The DFT code and UppASD 6.0.2", "known_error": "It gave 0.5 to 2.9 times the measured one, and came within a quarter for none."}, "notes": ["These values belong to the calculated collinear order, which may well not be the real one, and another order would have others.", "The spins are turned slightly, with all the electrons free to relax, and the energy is mapped on E = −Σ J e·e over pairs of unit vectors, so a positive J favours parallel spins.", "The model leaves out anisotropy, which can hold a collinear order against a small gain.", "The Curie–Weiss temperature is much rougher than an ordering temperature, and can have the wrong sign where couplings compete.", "A coupling's neighbours are the number of such pairs that an atom of its first site has, on average.", "With the same couplings, quantum spins S would have mean-field and Curie–Weiss temperatures (S + 1)/S times as large as these classical ones.", "The model leaves out the spins' dipolar energy, which matters where they order at a few kelvin.", "With a U the couplings and magnons may still be too strong. Classical spins order too low, which can hide that in the temperature.", "The values leave out spin–orbit coupling.", "The remaining notes are on the crystal's structure and ground state.", "r²SCAN can make the volume of a compound of divalent Eu 5% too small.", "r²SCAN puts europium's filled 4f states too high, so the real gap may be much wider than r²SCAN's.", "r²SCAN can choose the wrong magnetic order, or give one to a crystal that really has none."], "caution": "Some of these results are doubtful; see the notes after them.", "values": {"neel_temperature_K": null, "mean_field_temperature_K": null, "curie_weiss_temperature_K": -6.4, "model_keeps_the_order": false, "magnon_bandwidth_meV": null, "mean_spins_with_what_they_induce_μB": {"Eu": 7.0}, "chief_couplings": [{"pair": "Eu–Eu", "distance_Å": 4.04, "neighbours": 4, "spins": "half opposed", "J_meV": -0.07}, {"pair": "Eu–Eu", "distance_Å": 4.27, "neighbours": 4, "spins": "opposed", "J_meV": -0.36}, {"pair": "Eu–Eu", "distance_Å": 6.04, "neighbours": 4, "spins": "parallel", "J_meV": 0.07}, {"pair": "Eu–Eu", "distance_Å": 7.3, "neighbours": 4, "spins": "half opposed", "J_meV": -0.06}, {"pair": "Eu–Eu", "distance_Å": 9.48, "neighbours": 8, "spins": "half opposed", "J_meV": 0.06}, {"pair": "Eu–Eu", "distance_Å": 11.24, "neighbours": 4, "spins": "half opposed", "J_meV": -0.21}]}, "structure": {"origin_choice": 2, "cell": {"a": 4.271, "c": 9.325}, "sites": [["Eu", "2c", 0.25, 0.25, 0.3564], ["Zn", "2a", 0.75, 0.25, 0], ["Sb", "2c", 0.25, 0.25, 0.8188], ["F", "2b", 0.75, 0.25, 0.5]], "relaxed_in": "r²SCAN", "starting_structure": "a calculated one from the Open Quantum Materials Database"}, "ground_state": {"method": "r²SCAN", "program": "dft", "energy_above_hull_meV_per_atom": 0, "magnetic_order": "antiferromagnetic", "kind_of_order_is_decided_in_this_method": false}, "notes_on_the_results": {"notes": ["Europium's couplings are weak, so they can be sensitive to the PAW data, to the U, and to the orbitals on which that acts, which here are orthogonalised pseudo-atomic ones.", "In this calculation it is an insulator, with a gap of 0.18 eV. That is judged on a k-mesh, between whose points so narrow a gap may close.", "All of one atom's couplings add up to: Eu +1.80 meV. In such a sum each counts as positive where it favours this order. The model fades them out between 7 and 14 Å, and each sum is of the faded ones, though the chief couplings are given whole. In the model, parallel spins lie 1.7 meV per spin above this order, with the structure held.", "Cooled in UppASD, the model ends in a spiral or canted state, 0.01 meV per spin below this order. That gain is 1.2% of the cooled state's energy. In that state the Eu–Eu pairs at 4.04 Å that are opposed in this order have a mean cosine of +0.91, and the Eu–Eu pairs at 4.04 Å that are parallel in this order have a mean cosine of −0.91.", "In a classical Monte Carlo (UppASD) the cooled state orders at 3.6 K, against 7.1 K in mean field. Since that state isn't the collinear order that was calculated, neither of its temperatures is given as a value. Couplings from small turns may not hold so far from the calculated order, so they suggest only that turning some spins would lower it. In one direction its order has next to no stiffness, since its layers or chains are hardly coupled or since couplings cancel, and a lone layer or chain of such spins never quite orders. So the Monte Carlo's figure is only an estimate: the temperature at which the order spreads across the finite sample that was simulated, or across one of its layers. Whether and where the real crystal orders would depend on its anisotropy and on quantum fluctuations, which are left out.", "The response is on a k-mesh of 108 points, with a smearing of 0.05 eV. The DFT code warned that this smearing is too wide for a gap on that mesh, so the couplings may be far from those at 0 K.", "The remaining notes are on the crystal's structure and ground state.", "Going by its formulas, the lowest mixture of competing phases holds more trivalent Eu than the crystal does. r²SCAN binds that ion too weakly, and so puts the crystal too low against that mixture.", "The magnetic order is undecided, since the lowest states are too close to rank with confidence."]}, "run_times": {"this_property": ["r²SCAN+U single point (16 atoms, 75 k-points, spin-polarised, light settings): 24 s on 4 vCPUs (AMD EPYC).", "r²SCAN+U single point with exchange couplings (16 atoms, 108 k-points, spin-polarised): 16 min on 16 vCPUs (Intel Xeon).", "UppASD, classical Heisenberg Monte Carlo temperature scan with the model's ground state (4 spins and 292 couplings per cell, supercells of some thousands of spins): 3.9 min on 2 vCPUs (AMD EPYC).", "Together these used 4.5 vCPU-hours."]}}